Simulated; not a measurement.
{"formula": "NaLi3U2Se6", "space_group": "C2/m", "property": "magnetic ground state among collinear orders", "method": {"name": "r²SCAN", "program": "dft", "known_error": "On compounds of Ce, Yb and the actinides in our tests, it told rightly whether a magnet has a net moment or is an antiferromagnet in 29 of 41, and gave moments to 30 of 43 that have no magnetic order. Its competing phases and elements may have used any of our builds. Put on one zero, their energies agreed within 0.13 meV per atom in nine of ten, but about one magnetic run in fifty ended in another state."}, "notes": ["The moments are spins alone, and a site's is that within a sphere whose radius is about 0.4 of its atom's shortest bond.", "A label such as Se1 counts that element's sites, in the structure's order.", "The values with spin–orbit coupling rest on a further run, with no atom moved and the spins started along c. All the others leave it out. A small change in an actinide's spin doesn't show that the coupling matters little.", "The polarisation is averaged over about 0.1 eV.", "A partly filled 5f shell has several states in r²SCAN, and a calculation can end in one that is up to 0.1 eV per atom above the lowest, with another gap and another ranking of the magnetic orders.", "The moments on uranium are the spins alone, without the orbital moment, which opposes the spin and is usually as large or larger. The real moments on uranium, and their order, may be quite different, or they may vanish.", "r²SCAN can give a metal moments that are too large, or that the real one lacks, and can choose the wrong order."], "caution": "Some of these results are doubtful; see the notes after them.", "structure": {"cell": {"a": 17.262, "b": 4.143, "c": 8.139, "beta": 102.01}, "sites": [["Na", "2a", 0, 0, 0], ["Li", "2c", 0, 0, 0.5], ["Li", "4i", 0.3397, 0, 0.1619], ["U", "4i", 0.341, 0, 0.6788], ["Se", "4i", 0.1699, 0, 0.5758], ["Se", "4i", 0.1744, 0, 0.0917], ["Se", "4i", 0.5001, 0, 0.7351]], "relaxed_in": "r²SCAN", "starting_structure": "a calculated one from the Alexandria database"}, "values": {"magnetic_order": "ferromagnetic", "kind_of_order_is_decided_in_this_method": false, "net_moment_μB_per_formula_unit": 4.0, "magnetisation_T": 0.16, "site_moments_μB": {"U": 1.97, "Se1": -0.08, "Se2": -0.06, "Se3": -0.07}, "spin_polarisation_at_fermi_level_percent": 100, "whole_band_gap_of_the_insulating_spin_eV": 2.19, "with_spin_orbit": {"sizes_of_spin_moments_μB": {"U": 1.82}, "net_spin_moment_μB_per_formula_unit": 3.76}, "without_it_on_the_same_k_points": {"sizes_of_spin_moments_μB": {"U": 1.97}, "net_spin_moment_μB_per_formula_unit": 4.0}, "list_of_orders": [{"order": "parallel spins", "energy_meV_per_magnetic_atom": 0}, {"order": "spins opposed in none of the U–U pairs at 4.14 Å, none at 4.34 Å, all at 6.73 Å and none at 6.75 Å", "energy_meV_per_magnetic_atom": 0.6}, {"order": "spins opposed in none of the U–U pairs at 4.14 Å, none at 4.34 Å, all at 6.73 Å and all at 6.75 Å", "energy_meV_per_magnetic_atom": 0.7}, {"order": "spins opposed in none of the U–U pairs at 4.14 Å, none at 4.34 Å, none at 6.73 Å and all at 6.75 Å", "energy_meV_per_magnetic_atom": 0.7}, {"order": "spins opposed in all of the U–U pairs at 4.14 Å, half at 4.34 Å, none at 6.73 Å and none at 6.75 Å", "energy_meV_per_magnetic_atom": 14.1}]}, "ground_state": {"method": "r²SCAN", "program": "dft", "energy_above_hull_meV_per_atom": 42}, "notes_on_the_results": {"notes": ["By their coarse meshes of k-points, the list's energies can be several meV off.", "The magnetic order is undecided, since the lowest states are too close to rank with confidence. One of them has opposed spins and no net moment, and the values are for another.", "This is the lowest state found from 14 collinear starts. The list's distances and energies, per U, are from rougher runs with fewer k-points, on the structure relaxed from parallel spins. With the full k-points, and relaxed only where that promised a gain, the best other state lies 0.7 meV per U higher. The list leaves out further states, from +5.0 up.", "It is a half-metal, with its gap in the minority spin. r²SCAN puts the filled 5f levels of uranium too high and the empty ones too low, which can close a gap, and then makes its magnetic order and spin polarisation unreliable.", "Spin–orbit coupling takes the ground state's density of states at the Fermi level from 0.34 to 0.43 per eV per atom."]}}